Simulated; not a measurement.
{"step": "H in the O vacancy → the vacancy + H on a nearby anion, in a cell of charge +1", "site": "a vacancy of O", "place": "2.3 Å into the amorphous InGa₃Zn₂O₈ from interface 2, amorphous InGa₃Zn₂O₈ over amorphous Al₂O₃", "stack": "amorphous Al₂O₃ on amorphous InGa₃Zn₂O₈", "series": ["the reactions of one O vacancy (at O76, a vacancy of O) in a stack of amorphous Al₂O₃ on amorphous InGa₃Zn₂O₈, by the reagent", "the step H in the O vacancy → the vacancy + H on a nearby anion, in a cell of charge +1, at the O vacancy of amorphous InGa₃Zn₂O₈ in a stack of amorphous Al₂O₃ on amorphous InGa₃Zn₂O₈, by its depth at interface 2, amorphous InGa₃Zn₂O₈ over amorphous Al₂O₃", "H in the O vacancy → the vacancy + H on a nearby anion, in a cell of charge +1, at the vacancy that O76 leaves in a stack of amorphous Al₂O₃ on amorphous InGa₃Zn₂O₈, and in stacks made from the same glass, by the channel's share of In among In and Ga"], "model": "The clean cell has 270 atoms and is 11.0 × 11.0 Å in the plane. It repeats 14 Å of amorphous InGa₃Zn₂O₈ and 11 Å of amorphous Al₂O₃, with no vacuum. The periodic stack has 14 Å of amorphous InGa₃Zn₂O₈ and 11 Å of amorphous Al₂O₃, with two abrupt interfaces and no hydrogen. Both glasses were melted and quenched together, with walls to keep their cations from mixing, on the learned potential NEP89, and then annealed on the learned potential PET-MAD, while a restraint kept the layers from polarising along the normal. This one was chosen from 8 that r²SCAN relaxed, by their energies, gaps, built-in fields and odd coordinations. It was quenched as InGaZnO₄, and Ga then replaced half of the In, evenly in depth and on the sites with fewer neighbours. r²SCAN aged it by keeping whichever of 1022 local disturbances lowered it, and relaxed its atoms and its period at a fixed area. The glass rearranged on that replacement, with atoms moving by up to 2.2 Å, so a site may have other neighbours than in the InGaZnO₄ stack. It is one model of many possible local structures.", "method": "Plane-wave PAW DFT in our DFT code, with waves that fade out about a cutoff of 510 eV and end at 561, the one k-point (¼, ¼, ¼) and 0.01 eV of Gaussian smearing. A model of springs sketched routes for this step, with its possible partners and the sides from which they meet. A learned potential followed those, and proposed 4 routes. The meta-GGA r²SCAN took a single point at each one's top, and relaxed the ends of the lowest 3, with all atoms free in a fixed lattice. It ran a climbing-image nudged elastic band of five inner images on 1 of them. The screened hybrid HSE06 then relaxed that route's ends and band again. The values in the double range-separated hybrid HISS are single points on HSE06's structures. A charge's periodic images are removed by this study's own solution of Komsa and Pasquarello's model for layered dielectrics. A band edge is the bulk's in the same functional, lined up by the potential in its layer. Every functional's start, top and end were solved with a search for lower electronic states. This is one step at one site of one model, and another mechanism can be lower. The energies have no vibrations, tunnelling or temperature.", "known_errors": "Against 10 measured activation energies of H₂'s reaction with dangling bonds and of the H's loss, with zero-point terms, HSE06 was 0.35 eV off on average (16% of their size). That missed our marks, but beat predicting no change between like cases. The others' mean misses were: HISS 0.36 eV (17%), r²SCAN 0.39 eV (18%). At the Si and Ge of a channel, its barriers counted from H₂ in the gas were on average 0.33 eV too low (21%), and its energies to free an H atom 0.48 eV too high (18%). Some of the measured barriers count from H₂ dissolved in the oxide, which could move that first error by 0.1 eV (6%) either way. Those are all in Si, SiGe, SiC or SiO₂, and no other material's, passivant's or step's energy was checked. In 162 cases drawn at random, a wider search from another seed found a top over 0.1 eV lower in r²SCAN for 11, by up to 1.05 eV (65% of its barrier). In 124 cases, VASP's r²SCAN barrier on the same structures differed by 0.01 eV on average (0.9%).", "notes": ["In r²SCAN another route's end, with the products placed otherwise, lies 0.38 eV under this one's, so the barrier from there is that much higher.", "The two paths differ in whether O82–Al149 and Ga3–O103 change, so some of the functionals' spread may come from that."], "conventions": "The reaction energy is the end's less the start's. Each is this route's own local minimum, with the reactants or the products side by side, and their lowest form can lie well under it. Atoms keep their numbers in the clean stack, but for added ones and the site's own H, which follow those, and z runs across the layers. Each near atom is given in one periodic image, so a bond may cross the cell's edge. An IAO charge is an atom's charge in our DFT code's intrinsic atomic orbitals. This thin cell's gap is wider than the bulk's, so it can hold a carrier on atoms that it would leave in a thick layer.", "bonds_in_HSE06": {"broken": ["Ga20–H271", "Ga32–O135", "Zn45–O100", "Zn48–O121"], "formed": ["Ga20–Zn48", "Ga34–O135", "O67–H271"]}, "barrier_eV": {"HSE06": 1.3, "HISS": 1.58, "r²SCAN": 1.24}, "reverse_barrier_eV": {"HSE06": 0.8, "HISS": 0.86, "r²SCAN": 0.74}, "reaction_energy_eV": {"HSE06": 0.5, "HISS": 0.72, "r²SCAN": 0.49}, "agreement_of_the_functionals": {"spread_of_the_barrier": "0.34 eV, or 26% of HSE06's barrier", "all_give_the_reaction_energy_one_sign": true}, "paths": {"HSE06": {"distance_along_it_angstrom": [0.0, 0.92, 2.06, 3.13, 4.25, 5.09, 6.25], "uncorrected_energy_eV": [0.0, 0.07, 1.29, 1.05, 0.7, 0.63, 0.52], "lengths_angstrom": {"Ga20–Zn48": [3.29, 3.3, 3.28, 3.32, 3.21, 2.76, 2.48], "Ga20–H271": [1.61, 1.57, 1.88, 2.45, 2.84, 3.17, 3.46], "Ga32–O135": [2.16, 2.12, 2.18, 2.32, 2.8, 2.85, 2.84], "Ga34–O135": [2.62, 2.68, 2.68, 2.59, 2.2, 2.06, 2.0], "Zn45–O100": [2.3, 2.28, 2.16, 2.15, 2.17, 2.28, 2.7], "Zn48–O121": [2.25, 2.24, 2.07, 2.09, 2.15, 2.62, 3.07], "Zn48–H271": [2.2, 2.13, 2.1, 2.23, 2.4, 2.44, 2.48], "O67–H271": [2.53, 2.29, 1.21, 0.97, 0.97, 0.97, 0.97]}}, "r²SCAN": {"distance_along_it_angstrom": [0.0, 1.03, 2.19, 3.25, 4.14, 5.16, 6.13], "uncorrected_energy_eV": [0.0, 0.07, 1.22, 1.01, 0.7, 0.59, 0.51], "lengths_angstrom": {"Ga3–O103": [2.6, 2.33, 2.31, 2.32, 2.36, 2.33, 2.27], "Ga20–Zn48": [3.29, 3.33, 3.31, 3.34, 3.24, 2.68, 2.46], "Ga20–H271": [1.61, 1.57, 1.87, 2.44, 2.78, 3.2, 3.41], "Ga32–O135": [2.18, 2.14, 2.21, 2.41, 2.74, 2.84, 2.84], "Ga34–O135": [2.58, 2.63, 2.62, 2.46, 2.2, 2.04, 2.01], "Zn45–O100": [2.29, 2.29, 2.16, 2.15, 2.17, 2.33, 2.7], "Zn48–O121": [2.23, 2.22, 2.06, 2.07, 2.13, 2.73, 3.07], "Zn48–H271": [2.21, 2.15, 2.12, 2.24, 2.39, 2.45, 2.47], "O67–H271": [2.53, 2.29, 1.21, 0.98, 0.98, 0.98, 0.98], "O82–Al149": [2.21, 2.58, 2.6, 2.58, 2.59, 2.6, 2.58]}}}, "hydrogen's_vibrations_in_r²SCAN": {"moving_atoms_with_all_others_held": ["H271"], "harmonic_modes_per_cm": {"start": [694, 771, 1717], "top": ["936i", 777, 1117], "end": [788, 940, 3488]}, "zero_point_energy_to_add_eV": {"barrier": {"H": -0.08, "D": -0.056}, "reverse_barrier": {"H": -0.206, "D": -0.146}, "reaction_energy": {"H": 0.126, "D": 0.089}}}, "rates": {"about": "Estimates as (kT/h) exp(−barrier/kT), with any zero-point term above, and with no entropy or tunnelling. They are for atoms that already lie as at that end, so the supply of a reactant isn't in them. A barrier under 0.15 eV has none, nor has a path with no top between its ends, or an end that is held or that lies over a dip. The isotope ratio is from the harmonic partition functions of the modes above. An error of 0.1 eV is a factor of 18 at 125 °C, and of 6 at 400 °C.", "forward at 125 °C": {"log10_per_second": {"HSE06": -2.5, "HISS": -6.1, "r²SCAN": -1.8}, "spread_in_decades": 4.3, "rate_over_that_with_D_for_every_moving_H": 2.1}, "forward at 400 °C": {"log10_per_second": {"HSE06": 4.0, "HISS": 1.9, "r²SCAN": 4.5}, "spread_in_decades": 2.6, "rate_over_that_with_D_for_every_moving_H": 1.7}, "reverse at 125 °C": {"log10_per_second": {"HSE06": 5.4, "HISS": 4.6, "r²SCAN": 6.2}, "spread_in_decades": 1.6, "rate_over_that_with_D_for_every_moving_H": 5.9}, "reverse at 400 °C": {"log10_per_second": {"HSE06": 8.7, "HISS": 8.3, "r²SCAN": 9.1}, "spread_in_decades": 0.8, "rate_over_that_with_D_for_every_moving_H": 2.9}}, "electrons_in_HSE06": {"gap of amorphous InGa₃Zn₂O₈, eV": 2.86, "start": {"iao_charges": {"H271": -0.22, "Ga20": 0.87, "Ga28": 1.13, "Zn48": 1.51, "In26": 1.21, "O67": -0.96}}, "top": {"iao_charges": {"H271": 0.16, "Ga20": 0.53, "Ga28": 1.11, "Zn48": 1.5, "In26": 1.17, "O67": -0.87}, "localised orbitals over the valence edge of amorphous InGa₃Zn₂O₈": [{"eV": 1.16, "spin": "both", "filling": 1.0, "largest_shares": {"H271": 0.22, "Ga20": 0.2, "O67": 0.12, "O265": 0.07}}]}, "end": {"iao_charges": {"H271": 0.4, "Ga20": 0.44, "Ga28": 1.11, "Zn48": 1.4, "In26": 1.04, "O67": -0.79}, "localised orbitals over the valence edge of amorphous InGa₃Zn₂O₈": [{"eV": 1.17, "spin": "both", "filling": 1.0, "largest_shares": {"Ga20": 0.22, "Zn48": 0.18, "O87": 0.09, "O93": 0.07}}]}}, "ends_in_HSE06": {"start": [{"atom": "H271", "bonds_angstrom": {"Ga20": 1.61}}, {"atom": "Ga20", "bonds_angstrom": {"H271": 1.61, "O265": 1.803, "O87": 1.844, "O63": 1.942}, "bond_angles_degrees": [99.1, 102.7, 107.9, 108.4, 112.3, 126.2]}, {"atom": "Ga28", "bonds_angstrom": {"O114": 1.854, "O77": 1.87, "O214": 1.922, "O94": 1.936}, "bond_angles_degrees": [78.9, 87.8, 105.0, 105.6, 147.7, 148.2]}, {"atom": "Zn48", "bonds_angstrom": {"O247": 1.934, "O67": 1.935, "O93": 1.965, "O121": 2.25}, "bond_angles_degrees": [81.6, 97.4, 106.6, 111.2, 122.7, 124.1]}, {"atom": "In26", "bonds_angstrom": {"O93": 2.104, "O69": 2.109, "O80": 2.113, "O198": 2.156, "O214": 2.425}}, {"atom": "O67", "bonds_angstrom": {"Ga34": 1.813, "Zn48": 1.935, "In22": 2.051}, "bond_angles_degrees": [97.6, 107.8, 153.0]}], "end": [{"atom": "H271", "bonds_angstrom": {"O67": 0.972}}, {"atom": "Ga20", "bonds_angstrom": {"O265": 1.866, "O87": 1.873, "O63": 1.986, "Zn48": 2.479}, "bond_angles_degrees": [99.3, 102.8, 103.4, 103.7, 108.0, 135.5]}, {"atom": "Ga28", "bonds_angstrom": {"O114": 1.843, "O77": 1.875, "O214": 1.925, "O94": 1.926}, "bond_angles_degrees": [79.3, 87.8, 105.2, 106.4, 144.2, 149.3]}, {"atom": "Zn48", "bonds_angstrom": {"O247": 1.95, "O93": 2.022, "O67": 2.086, "Ga20": 2.479}, "bond_angles_degrees": [93.5, 99.0, 101.7, 109.2, 121.4, 127.2]}, {"atom": "In26", "bonds_angstrom": {"O93": 2.104, "O69": 2.114, "O80": 2.118, "O198": 2.185, "O214": 2.441}}, {"atom": "O67", "bonds_angstrom": {"H271": 0.972, "Ga34": 1.927, "Zn48": 2.086, "In22": 2.198}, "bond_angles_degrees": [96.5, 101.1, 102.4, 107.0, 110.8, 132.3]}]}, "near_atoms_in_HSE06_angstrom": {"start": {"H271": [1.14, -0.27, -0.56], "O67": [-1.35, 0.01, -0.2], "Ga20": [2.02, 0.06, 0.74], "Zn48": [-0.5, -1.72, -0.39], "In22": [-1.33, 2.02, 0.16], "O77": [0.42, 2.38, -1.1], "O265": [1.43, 0.05, 2.45], "Ga34": [-3.04, -0.59, 0.09], "O247": [0.05, -2.79, 1.12], "O93": [0.34, -2.35, -2.05], "Ga28": [0.87, 1.48, -2.68], "O63": [2.73, 1.82, 0.35], "O87": [3.29, -1.26, 0.58], "In26": [2.36, -1.79, -1.95], "O121": [-2.65, -2.4, -0.46], "O231": [-3.21, 1.68, 1.04], "O114": [-0.93, 1.55, -3.14], "O214": [1.56, -0.11, -3.5], "O195": [-3.5, -0.77, 1.9], "O135": [-3.09, -0.72, -2.53], "O80": [3.77, -0.22, -2.06], "Zn49": [3.75, 1.78, -1.36], "O110": [-1.55, 1.2, 3.97], "Zn45": [0.12, -4.39, 0.13], "Ga24": [-4.03, 0.86, 2.71], "O100": [1.34, 4.87, 1.0], "Ga32": [-5.23, -0.61, -2.25]}, "top, those over 0.1 Å from the start": {"H271": [0.0, 0.0, 0.0], "O67": [-1.18, 0.04, -0.25], "Ga20": [1.73, 0.04, 0.71], "Zn48": [-0.59, -1.96, -0.46], "In22": [-1.31, 2.14, 0.12], "O77": [0.4, 2.54, -1.15], "O265": [1.6, 0.12, 2.57], "Ga34": [-3.0, -0.48, 0.14], "O87": [3.12, -1.26, 0.44], "In26": [2.4, -1.73, -1.83], "O231": [-3.17, 1.53, 0.9], "O214": [1.57, -0.04, -3.43], "O195": [-3.38, -0.78, 1.94], "Zn45": [0.19, -4.49, 0.16]}, "end, those over 0.1 Å from the start": {"H271": [-1.43, -0.18, 1.23], "O67": [-1.34, -0.03, 0.27], "Ga20": [1.98, -0.07, 0.63], "Zn48": [0.11, -1.42, -0.28], "In22": [-1.38, 2.17, 0.19], "O265": [1.54, 0.07, 2.44], "Ga34": [-3.05, -0.76, -0.23], "O247": [-0.04, -2.74, 1.16], "O87": [3.43, -1.26, 0.63], "O121": [-2.72, -2.58, -0.46], "O231": [-3.23, 1.84, 1.04], "O195": [-3.46, -0.73, 1.75], "O135": [-2.68, -0.72, -2.2], "O80": [3.65, -0.18, -2.04], "Zn49": [3.7, 1.96, -1.36], "Zn45": [-0.15, -4.19, 0.02], "Ga24": [-3.95, 0.9, 2.65], "Ga32": [-5.52, -0.62, -2.19]}}, "run_times": ["r²SCAN relaxation in our DFT code (270 atoms): 85 s on 16 vCPUs (AMD EPYC).", "r²SCAN single point with a search for lower states in our DFT code, 4 runs (270 atoms): 137 to 204 s each on 16 vCPUs (AMD EPYC, Intel Xeon).", "sketches of the reaction's routes from a model of springs: 7 s on 2 vCPUs (AMD EPYC).", "searches for saddles and their ends with a learned potential, and not DFT (270 atoms): 132 s on one shared H100.", "r²SCAN single point in our DFT code, 4 runs (270 atoms): 39 to 63 s each on 16 vCPUs (AMD EPYC, Intel Xeon).", "r²SCAN relaxation of a reaction's end in our DFT code, 6 runs (270 atoms): 95 to 204 s each on 16 vCPUs (AMD EPYC, Intel Xeon).", "r²SCAN elastic band in our DFT code (270 atoms): 1,822 s on 16 vCPUs (Intel Xeon).", "HSE06 relaxation in our DFT code (270 atoms): 25 s on one H200.", "HSE06 single point with a search for lower states in our DFT code (270 atoms): 588 s on 32 vCPUs (AMD EPYC).", "HSE06 relaxation of a reaction's end in our DFT code, 2 runs (270 atoms): 16 to 19 s each on one H200.", "HSE06 elastic band in our DFT code (270 atoms): 118 s on one H200.", "HSE06 single point with a search for lower states in our DFT code, 3 runs (270 atoms): 35 to 37 s each on one H200.", "HISS single point with a search for lower states in our DFT code, 3 runs (270 atoms): 51 to 56 s each on one H200.", "HISS single point with a search for lower states in our DFT code (270 atoms): 559 s on 32 vCPUs (AMD EPYC).", "r²SCAN displacements of hydrogen in our DFT code, 3 runs (270 atoms): 147 to 340 s each on 16 vCPUs (AMD EPYC, Intel Xeon)."]}